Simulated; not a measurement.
{"material": "amorphous Sb₄₂Ge₁₈Se₄₀", "family": "selector and phase-change alloys", "design": {"base": "Sb", "second": "Ge", "second_percent": 18, "third": "Se", "third_percent": 40, "fourth": null, "fourth_percent": 0}, "nominal_atomic_percent": {"Ge": 18.0, "Sb": 42.0, "Se": 40.0}, "method": "One cell of this glass, which learned potentials quenched from the melt and DFT then relaxed. One cell's values scatter about the glass's. The melts were cooled under a load, which was chosen to bring six trial glasses near their measured densities. So fast a quench leaves more disorder than a real glass has, and the composition may really crystallise or unmix. The cells were relaxed in r²SCAN+rVV10 at one k-point, without spin, first by VASP and then more tightly by our DFT code, which moved this cell's atoms by up to 0.18 Å. The density, the neighbours, the spectrum and HSE06's levels are our DFT code's, of the cells as it left them. The moduli, the formation energy and any dielectric constant are VASP's, of the cells as VASP had left them. A cell counts as relaxed if no force is over 0.15 eV/Å. A learned potential proposes how the ions follow a strain or a field, and directions in which it slides are pinned. That can leave one cell's modulus a fifth too high. The moduli are Voigt's averages, an upper bound. Neighbours are counted within 0.4 Å of the sum of their covalent radii but not across four-membered rings, and their means are over the atoms. The mean bond length averages each kind of bond's median. The formation energy is from the elements' crystals and molecules, whose runs had their own cutoff and k-meshes, with no correction. The electrons' responses are plain r²SCAN's. The spectrum is our DFT code's, of independent electrons on a 2×2×2 mesh, with the empty bands raised by HSE06's shift. Tauc's line is fitted where α is 100,000 to 400,000 per cm. The index is at 1550 nm, from that spectrum alone. The index leaves out the defects' absorption, below the Tauc gap or under 0.25 eV in r²SCAN. A nearly gapless cell's index can be a fifth from the others'. In plain r²SCAN this cell's gap is 0.29 eV at Γ, but 0.09 eV on the spectrum's mesh, so a gap at Γ overstates its band gap.", "check_against_measurements": {"summary": "Against measurements on chalcogenide films and glasses, this method's mean error, and its root-mean-square error in a change, were: density 3% low and 4% (32 cases, and 1 with no value); Young's modulus 14% low and 20% (32 cases); index 7% high and 11% (18 cases); dielectric constant κ 4% high and 24% (8 cases, and 2 with no value); Tauc gap 22% low and 29% (27 cases). Over amorphous materials of all sorts, they were 1% high and 2% for 50 bond lengths, and 1% high and 13% for 53 coordination numbers. Between like materials the Tauc gap did no better than predicting no change. There were too few cases to judge dielectric constant κ. No formation energy or thermal conductivity was compared. The check didn't have our DFT code's relaxation, spectra and levels, so the errors with those are untested.", "properties": {"density": {"bar": "met", "least_change_taken_as_resolved": "10%"}, "Young's modulus": {"bar": "missed, with an error in a change of 20%, against a bar of 13% and 44% for predicting no change", "least_change_taken_as_resolved": "22%"}, "refractive index": {"bar": "missed, with an error in a change of 11%, against a bar of 3.5% and 22% for predicting no change", "least_change_taken_as_resolved": "13%"}, "mean bond length": {"bar": "missed, with an error in a change of 2.7% among films, against a bar of 2% and 22% for predicting no change", "least_change_taken_as_resolved": "4%"}, "mean coordination number": {"bar": "missed, with an error in a change of 13% (15% among films), against a bar of 10% and 69% for predicting no change", "least_change_taken_as_resolved": "17%"}}, "failed": {"Tauc gap, between like materials": "an error in a change of 29%, against a bar of 9% and 24% for predicting no change"}}, "atoms_in_the_cell": {"Ge": 18, "Sb": 42, "Se": 40}, "density_g_per_cm3": 5.48, "youngs_modulus_gpa": null, "mean_coordination": 2.84, "mean_bond_length_angstrom": 2.649, "formation_energy_ev_per_atom": -0.065, "refractive_index": 4.528, "tauc_gap_ev": 0.508, "bulk_modulus_gpa": null, "shear_modulus_gpa": null, "hse06_gap_between_levels_at_gamma_ev": 0.437, "failures": ["It gave no response to a field. As VASP had left it, its ε∞ was very uneven or far too large, as a level in the gap can make it, and is left out."], "structure_from_the_learned_potential": {"cubic_cell_side_angstrom": 14.229, "positions_angstrom": {"Ge": [[10.604, 7.23, 1.68], [0.606, 5.877, 7.867], [9.008, 4.887, 6.969], [1.264, 2.24, 0.685], [2.603, 0.123, 12.278], [12.165, 8.308, 6.733], [10.231, 1.341, 9.991], [10.611, 1.637, 7.595], [4.1, 12.162, 4.206], [1.715, 9.981, 2.257], [4.013, 11.947, 9.879], [12.4, 13.858, 13.147], [1.03, 0.067, 3.622], [9.109, 9.487, 9.693], [4.042, 5.01, 8.799], [11.378, 4.733, 6.184], [6.657, 9.415, 10.179], [12.074, 14.109, 10.659]], "Sb": [[6.565, 6.141, 10.924], [5.435, 1.788, 0.598], [6.143, 9.55, 12.812], [10.277, 3.518, 11.527], [12.875, 8.615, 9.31], [13.133, 3.343, 12.129], [8.484, 2.361, 6.036], [6.628, 2.255, 8.252], [6.408, 13.797, 11.551], [7.314, 2.336, 2.754], [13.509, 3.767, 3.273], [12.8, 1.906, 0.361], [0.919, 13.041, 8.99], [9.698, 14.219, 2.488], [1.836, 3.544, 8.416], [10.529, 8.38, 12.619], [9.579, 8.666, 5.793], [7.805, 10.502, 3.507], [6.888, 8.025, 2.321], [10.773, 12.35, 0.479], [3.555, 10.808, 12.282], [5.914, 10.742, 5.655], [0.622, 12.763, 13.286], [3.956, 0.386, 9.977], [12.358, 12.227, 8.656], [13.546, 11.159, 1.63], [7.391, 13.305, 6.067], [7.216, 12.852, 1.816], [5.04, 4.668, 0.781], [14.21, 7.006, 14.073], [3.207, 6.835, 3.35], [11.721, 10.034, 3.591], [9.946, 12.597, 4.851], [11.987, 13.985, 6.369], [2.835, 8.136, 10.558], [5.392, 0.313, 4.38], [1.302, 5.832, 11.606], [9.166, 3.915, 1.235], [5.057, 7.6, 8.765], [9.439, 1.722, 13.635], [3.24, 3.143, 5.852], [13.469, 6.25, 5.588]], "Se": [[7.437, 5.277, 14.065], [10.38, 7.463, 9.702], [5.466, 4.291, 6.909], [2.554, 2.411, 12.919], [2.499, 0.502, 1.841], [12.666, 7.634, 2.766], [4.546, 0.577, 6.848], [9.394, 10.604, 7.583], [4.813, 7.299, 12.667], [13.439, 6.032, 9.98], [13.92, 1.434, 10.499], [2.587, 11.213, 8.127], [8.299, 0.034, 9.631], [2.114, 8.53, 0.364], [13.147, 10.263, 5.753], [1.662, 8.722, 4.262], [11.01, 3.348, 4.269], [4.949, 4.135, 10.839], [1.853, 12.59, 5.049], [11.184, 5.817, 14.108], [12.304, 3.312, 7.824], [5.374, 7.832, 4.415], [6.928, 1.979, 12.641], [1.426, 8.144, 8.178], [1.642, 4.357, 1.602], [8.298, 4.313, 9.175], [7.851, 6.964, 6.762], [4.356, 13.168, 13.531], [6.253, 11.54, 9.169], [0.411, 2.019, 4.893], [10.239, 10.791, 11.35], [3.803, 11.144, 2.05], [8.266, 12.282, 13.719], [13.183, 13.518, 2.75], [13.047, 9.031, 12.848], [2.579, 5.733, 5.59], [0.499, 11.471, 11.057], [9.731, 9.254, 0.858], [8.948, 6.534, 3.263], [5.672, 4.334, 3.281]]}}, "structure_relaxed_by_dft": {"cubic_cell_side_angstrom": 14.266, "positions_angstrom": {"Ge": [[10.609, 7.287, 1.657], [0.587, 5.64, 7.838], [8.907, 4.9, 6.827], [1.269, 2.225, 0.705], [2.555, 0.107, 12.295], [12.219, 8.264, 6.762], [10.262, 1.402, 10.054], [10.647, 1.678, 7.649], [4.117, 12.052, 4.345], [1.678, 9.942, 2.33], [4.015, 11.928, 9.898], [12.409, 13.855, 13.198], [1.067, 0.078, 3.695], [9.187, 9.547, 9.664], [3.964, 5.069, 8.688], [11.311, 4.79, 6.09], [6.724, 9.475, 10.114], [12.125, 14.247, 10.725]], "Sb": [[6.582, 6.168, 10.835], [5.534, 1.624, 0.67], [6.24, 9.598, 12.778], [10.293, 3.618, 11.554], [13.193, 8.562, 9.29], [13.1, 3.399, 12.275], [8.536, 2.228, 6.067], [6.65, 2.291, 8.26], [6.481, 13.775, 11.54], [7.208, 2.549, 2.863], [13.588, 3.908, 3.457], [12.855, 1.824, 0.371], [0.928, 13.03, 9.121], [9.631, 0.172, 2.606], [1.918, 3.322, 8.356], [10.548, 8.382, 12.596], [9.593, 8.723, 5.802], [7.858, 10.537, 3.572], [6.876, 8.155, 2.266], [10.75, 12.537, 0.675], [3.645, 10.844, 12.355], [6.015, 10.656, 5.763], [0.606, 12.812, 13.398], [3.934, 0.322, 9.992], [12.385, 12.34, 8.756], [13.587, 11.161, 1.706], [7.506, 13.259, 6.086], [7.249, 12.943, 1.879], [4.883, 4.457, 0.634], [0.03, 7.001, 14.021], [3.227, 6.81, 3.337], [11.737, 10.069, 3.668], [10.151, 12.711, 4.858], [12.119, 14.082, 6.463], [2.902, 8.191, 10.551], [5.46, 0.115, 4.357], [1.449, 5.884, 11.589], [9.037, 4.07, 1.215], [5.138, 7.68, 8.761], [9.415, 1.861, 13.646], [3.27, 3.042, 5.771], [13.511, 6.212, 5.573]], "Se": [[7.261, 5.361, 14.116], [10.476, 7.545, 9.682], [5.491, 4.204, 6.84], [2.562, 2.385, 12.975], [2.547, 0.557, 1.934], [12.667, 7.643, 2.764], [4.699, 0.501, 6.836], [9.426, 10.7, 7.571], [4.813, 7.396, 12.604], [13.534, 6.006, 10.018], [13.929, 1.582, 10.574], [2.498, 11.127, 8.215], [8.429, 14.2, 9.736], [2.103, 8.554, 0.384], [13.193, 10.254, 5.825], [1.626, 8.642, 4.302], [11.031, 3.372, 4.153], [4.933, 4.191, 10.746], [1.898, 12.717, 5.208], [11.187, 5.823, 14.151], [12.257, 3.438, 7.79], [5.348, 7.928, 4.359], [6.924, 1.988, 12.693], [1.445, 7.939, 8.085], [1.607, 4.377, 1.544], [8.295, 4.371, 9.096], [7.81, 7.042, 6.715], [4.311, 13.176, 13.54], [6.282, 11.665, 9.19], [0.356, 2.001, 4.998], [10.202, 10.816, 11.412], [3.762, 11.12, 2.153], [8.359, 12.413, 13.824], [13.27, 13.536, 2.808], [13.076, 9.008, 12.83], [2.566, 5.602, 5.542], [0.528, 11.459, 11.196], [9.781, 9.315, 0.788], [8.91, 6.671, 3.258], [5.393, 4.426, 3.173]]}}, "structure_as_vasp_had_left_it": {"cubic_cell_side_angstrom": 14.266, "positions_angstrom": {"Ge": [[10.64, 7.309, 1.622], [0.59, 5.601, 7.813], [8.91, 4.913, 6.823], [1.25, 2.246, 0.708], [2.548, 0.114, 12.308], [12.267, 8.22, 6.782], [10.259, 1.372, 10.045], [10.642, 1.656, 7.64], [4.081, 12.088, 4.349], [1.66, 9.939, 2.329], [3.991, 11.917, 9.909], [12.402, 13.851, 13.189], [1.047, 0.108, 3.71], [9.187, 9.574, 9.651], [3.975, 5.068, 8.709], [11.316, 4.776, 6.105], [6.732, 9.48, 10.128], [12.13, 14.223, 10.718]], "Sb": [[6.628, 6.154, 10.83], [5.551, 1.605, 0.672], [6.239, 9.602, 12.796], [10.283, 3.597, 11.537], [13.372, 8.581, 9.262], [13.104, 3.4, 12.247], [8.532, 2.239, 6.059], [6.66, 2.279, 8.277], [6.472, 13.756, 11.544], [7.242, 2.556, 2.85], [13.54, 3.846, 3.382], [12.823, 1.839, 0.36], [0.929, 13.039, 9.089], [9.614, 0.187, 2.62], [1.937, 3.304, 8.386], [10.575, 8.444, 12.559], [9.61, 8.69, 5.777], [7.834, 10.502, 3.657], [6.906, 8.14, 2.255], [10.737, 12.545, 0.681], [3.62, 10.826, 12.367], [5.945, 10.683, 5.816], [0.602, 12.812, 13.406], [3.913, 0.32, 9.989], [12.385, 12.309, 8.747], [13.561, 11.179, 1.719], [7.445, 13.268, 6.104], [7.254, 12.92, 1.921], [4.902, 4.45, 0.637], [0.002, 7.01, 14.032], [3.204, 6.785, 3.316], [11.728, 10.076, 3.7], [10.109, 12.692, 4.851], [12.113, 14.049, 6.447], [2.96, 8.168, 10.607], [5.426, 0.151, 4.349], [1.445, 5.858, 11.596], [9.067, 4.074, 1.205], [5.166, 7.678, 8.761], [9.424, 1.84, 13.651], [3.273, 3.049, 5.781], [13.525, 6.156, 5.519]], "Se": [[7.276, 5.367, 14.112], [10.495, 7.596, 9.701], [5.499, 4.198, 6.861], [2.562, 2.397, 12.983], [2.53, 0.582, 1.943], [12.701, 7.655, 2.73], [4.727, 0.479, 6.872], [9.368, 10.692, 7.526], [4.828, 7.386, 12.611], [13.545, 6.025, 10.011], [13.939, 1.561, 10.567], [2.487, 11.104, 8.213], [8.418, 14.179, 9.726], [2.11, 8.54, 0.4], [13.19, 10.25, 5.858], [1.616, 8.631, 4.3], [10.988, 3.347, 4.192], [4.946, 4.192, 10.768], [1.871, 12.741, 5.228], [11.186, 5.88, 14.069], [12.25, 3.42, 7.818], [5.321, 7.944, 4.307], [6.931, 1.981, 12.689], [1.503, 7.894, 8.064], [1.591, 4.402, 1.543], [8.308, 4.387, 9.097], [7.778, 7.04, 6.668], [4.312, 13.181, 13.542], [6.263, 11.665, 9.201], [0.359, 2.041, 5.011], [10.174, 10.889, 11.384], [3.719, 11.161, 2.156], [8.329, 12.406, 13.846], [13.253, 13.574, 2.803], [13.108, 9.061, 12.838], [2.596, 5.613, 5.572], [0.554, 11.475, 11.186], [9.796, 9.352, 0.805], [8.959, 6.665, 3.247], [5.406, 4.425, 3.181]]}}, "notes_on_the_results": {"why_null": "Values of youngs_modulus_gpa, bulk_modulus_gpa and shear_modulus_gpa that aren't known to be sound are left out."}, "run_times": ["melt and quench on a learned NEP in LAMMPS, and an anneal on PET-MAD-S 1.6, 6 runs (100 atoms): 1,031 to 1,185 s each on 4 vCPUs (AMD EPYC).", "r²SCAN+rVV10 relaxation in our DFT code, 6 runs (100 atoms): 89 to 199 s each on 8 vCPUs (AMD EPYC).", "r²SCAN optical spectrum and HSE06 levels in our DFT code, 6 runs (100 atoms): 112 to 230 s each on 16 vCPUs (AMD EPYC, Intel Xeon)."]}